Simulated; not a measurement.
{"formula": "Y6Sb5S", "space_group": "C2/m", "property": "optical response and colour of a metal", "method": {"name": "r²SCAN+rVV10", "program": "dft", "known_error": "In our tests on 21 metals, its reflectance near 633 nm missed the measured one by 4 percentage points in the median, but by 19 to 28 in copper, TiN and AuAl₂, and in an earlier test by 38 in VN."}, "notes": ["The spectrum is that of independent particles, without local fields or spin–orbit coupling. The free electrons' damping isn't calculated, but taken as 0.1 eV. The transitions between bands are smeared by 0.1 eV, and their lifetimes, which would smooth peaks and dips, are left out.", "A reflectance is a flat surface's at normal incidence, and the colour is that of its mirror reflection in daylight. They and ε are means over polarisations. The film is free-standing and has that mean ε, and the sunlight is AM1.5G. The sphere is far smaller than the wavelength, and a value for a range is a mean over photon energy.", "The lowest plasmon is taken as the first energy at which ε₁ rises through zero with an ε₂ under 2, or under 5 if that zero is sharp. The strongest peak of energy loss can lie far higher."], "values": {"unscreened_plasma_energy_of_free_electrons_eV": 3.06, "least_unscreened_plasma_energy_over_polarisations_eV": 2.96, "polarisation_of_plasmon_and_onset": "none, as they are those of the mean ε", "lowest_plasmon_eV": 0.82, "interband_onset_eV": null, "width_of_clear_window_above_plasmon_eV": 0.11, "reflectance_percent": {"450 nm": 37, "550 nm": 38, "633 nm": 38, "650 nm": 38}, "permittivity_at_633_nm": {"ε1": 9.9, "ε2": 11}, "interband_ε2": {"0.5 eV": 2.1, "0.75 eV": 0.59, "1 eV": 1.7, "1.25 eV": 7.1, "1.5 eV": 8.0, "2 eV": 11, "3 eV": 10, "5 eV": 9.9}, "colour_CIELAB": {"L*": 68, "a*": 0, "b*": 1, "C*": 1}, "sunlight_absorbed_by_an_opaque_piece_percent": 62, "daylight_through_a_10_nm_film_percent": 36, "width_of_hyperbolic_range_eV": 0.0, "absorption_of_a_small_sphere_in_water_um2_per_um3": {"400 to 700 nm": 12, "700 to 1350 nm": 4.2}, "mean_interband_ε2_from_800_to_2500_nm": 3.7}, "structure": {"cell": {"a": 7.453, "b": 12.9, "c": 7.448, "beta": 109.48}, "sites": [["Y", "4i", 0.2591, 0, 0.7486], ["Y", "8j", 0.2424, 0.3383, 0.7433], ["Sb", "2a", 0, 0, 0], ["Sb", "4g", 0, 0.3296, 0], ["Sb", "4h", 0, 0.166, 0.5], ["S", "2d", 0, 0.5, 0.5]], "relaxed_in": "r²SCAN+rVV10", "starting_structure": "a calculated one from the Alexandria database"}, "ground_state": {"method": "r²SCAN+rVV10", "program": "dft", "energy_above_hull_meV_per_atom": 16, "magnetic_order": "none"}, "notes_on_the_results": {"notes": ["The free electrons' plasma energy is 3.06 eV (3.2 at 44° from a, 3.1 at 25° from c and 3.0 along b). With the transitions between bands, the lowest plasmon lies at 0.82 eV, where the mean ε₁ rises through zero and ε₂, with the free electrons' part, is 2.2. With such a loss a zero counts only if its width is under a fifth of its energy, and this one's width is 0.09 eV, which depends on the assumed damping.", "Up to 8 eV, the mean ε₂ of the transitions between bands has a local peak of 11 at 2.2 eV. It is already over 1 at 0.3 eV, the lowest energy that is looked at, so no onset is given. But it falls under 1 higher up. Counting only energies below 5 eV, it stays there longest from 0.63 eV, and that stretch ends at 0.93 eV. It stays under 1 from the plasmon up to 0.93 eV, which is a clear window of 0.11 eV.", "Between 0.5 and 5 eV, a small sphere of it in water absorbs with its most prominent peak at 0.75 eV, where its cross-section for each volume is 29 μm² per μm³ and ε is −3.2 + 2.6i for the polarisation that absorbs most. By 5 eV that cross-section has risen further, to 45. The sphere's plasmon needs ε₁ near −3.5 and a small ε₂."]}, "run_times": {"this_property": ["r²SCAN+rVV10 single point with independent-particle optics (12 atoms, 192 k-points, 197 bands, k·p interpolation between the k-points): 76 s on 16 vCPUs (AMD EPYC)."]}}